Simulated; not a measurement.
{"series": "infrared bands: on several surfaces: first HfCl₄ binds at X–H and loses Cl as HCl; then H₂O replaces the grafted group's Cl with OH, releasing HCl (three times); and in this step the grafted group loses OH as H₂O to another X–H", "what_changes": "the surface", "about": "These values are gathered from the members' own records, and the series may have further members that aren't given here. A pair of members is compared in the methods that have both. The methods disagree on it if two put it in opposite orders, each by more than any stated margin, and it's otherwise too close to tell if one is within that margin. Signs are counted likewise. A percentage is null where the mean size is within the margin. Agreement between methods doesn't show that they're right.", "quantities": [{"quantity": "the harmonic wavenumber of the mean O–H stretch of OH on M, after the step, in cm⁻¹", "methods_and_checks": ["Plane-wave PAW DFT on slabs in VASP 6.6.1, with each method's force constants at its own minimum, for the atoms around the named group alone. In the quantity's name, M stands for an added group's central atom, A for one of the face's own atoms other than C, N, O or a chalcogen, and Hal for a halogen. A mean is over r²SCAN+rVV10's modes of that motion, by our code's assignment, whatever their phase or intensity, so neither it nor a highest mode need be where a member's band peaks. The other methods' modes are matched to those. Anharmonicity, which these values lack, lowers a stretch of H by about 4%, or more if it's hydrogen-bonded. Against 27 measured bands of groups on oxides and nitrides, mostly as powders or films, r²SCAN+rVV10's wavenumbers (with anharmonicity for stretches of H, and otherwise harmonic) are a median 1.5% off, or 27 cm⁻¹, with 11 too high. 25 are within 6%, and the worst is 9% off. Of 24 differences of 20 cm⁻¹ or more between like bands, 19 have the right sign, and their median error is 60%. 2 more measured bands couldn't be matched with a calculated one. 1 hadn't finished, and couldn't turn the verdict. That missed our marks, which were a median of 2.5%, nine in ten within 6%, four signs in five, and differences to 50%."], "members": [{"member": "amorphous SiO₂ with 4.1 OH per nm²", "note": "Here it's the mean O–H stretch of OH on Hf.", "r²SCAN+rVV10": 3875.0, "rev-vdW-DF2": 3757.0, "PBEsol": 3778.0}, {"member": "hydroxylated monoclinic HfO₂(-111), with 2.3 terminal OH and 2.3 bridging OH per nm²", "note": "Here it's the mean O–H stretch of OH on Hf.", "r²SCAN+rVV10": 3925.0, "rev-vdW-DF2": 3798.0, "PBEsol": 3817.0}, {"member": "hydroxylated α-Al₂O₃(0001), with 15.3 bridging OH per nm²", "note": "Here it's the mean O–H stretch of OH on Hf. Its own record lists a doubt.", "r²SCAN+rVV10": 3855.0, "rev-vdW-DF2": 3732.0, "PBEsol": 3762.0}], "agreement": {"margin": 10.0, "all methods": {"on_each_member's_sign": {"agree": 3, "disagree": 0}, "on_each_pair's_order": {"agree": 3, "disagree": 0}}, "rev-vdW-DF2 against r²SCAN+rVV10": {"on_each_member's_sign": {"agree": 3, "disagree": 0}, "on_each_pair's_order": {"agree": 3, "disagree": 0}, "mean_difference": -123.0, "mean_absolute_difference_as_percent_of_the_mean_size": 3.2, "mean_absolute_difference_in_changes_between_members_as_percent_of_their_mean_size": 12.9}, "PBEsol against r²SCAN+rVV10": {"on_each_member's_sign": {"agree": 3, "disagree": 0}, "on_each_pair's_order": {"agree": 3, "disagree": 0}, "mean_difference": -99.3, "mean_absolute_difference_as_percent_of_the_mean_size": 2.6, "mean_absolute_difference_in_changes_between_members_as_percent_of_their_mean_size": 21.4}}}, {"quantity": "the harmonic wavenumber of the highest heavy-atom stretch of OH on M, after the step, in cm⁻¹", "methods_and_checks": ["Plane-wave PAW DFT on slabs in VASP 6.6.1, with each method's force constants at its own minimum, for the atoms around the named group alone. In the quantity's name, M stands for an added group's central atom, A for one of the face's own atoms other than C, N, O or a chalcogen, and Hal for a halogen. A mean is over r²SCAN+rVV10's modes of that motion, by our code's assignment, whatever their phase or intensity, so neither it nor a highest mode need be where a member's band peaks. The other methods' modes are matched to those. Anharmonicity, which these values lack, lowers a stretch of H by about 4%, or more if it's hydrogen-bonded. Against 27 measured bands of groups on oxides and nitrides, mostly as powders or films, r²SCAN+rVV10's wavenumbers (with anharmonicity for stretches of H, and otherwise harmonic) are a median 1.5% off, or 27 cm⁻¹, with 11 too high. 25 are within 6%, and the worst is 9% off. Of 24 differences of 20 cm⁻¹ or more between like bands, 19 have the right sign, and their median error is 60%. 2 more measured bands couldn't be matched with a calculated one. 1 hadn't finished, and couldn't turn the verdict. That missed our marks, which were a median of 2.5%, nine in ten within 6%, four signs in five, and differences to 50%."], "members": [{"member": "amorphous SiO₂ with 4.1 OH per nm²", "note": "Here it's the highest heavy-atom stretch of OH on Hf.", "r²SCAN+rVV10": 720.0, "rev-vdW-DF2": 703.0, "PBEsol": 716.0}, {"member": "hydroxylated monoclinic HfO₂(-111), with 2.3 terminal OH and 2.3 bridging OH per nm²", "note": "Here it's the highest heavy-atom stretch of OH on Hf.", "r²SCAN+rVV10": 691.0, "rev-vdW-DF2": 667.0, "PBEsol": 678.0}], "agreement": {"margin": 10.0, "all methods": {"on_each_member's_sign": {"agree": 2, "disagree": 0}, "on_each_pair's_order": {"agree": 1, "disagree": 0}}, "rev-vdW-DF2 against r²SCAN+rVV10": {"on_each_member's_sign": {"agree": 2, "disagree": 0}, "on_each_pair's_order": {"agree": 1, "disagree": 0}, "mean_difference": -20.5, "mean_absolute_difference_as_percent_of_the_mean_size": 2.9, "mean_absolute_difference_in_changes_between_members_as_percent_of_their_mean_size": 24.1}, "PBEsol against r²SCAN+rVV10": {"on_each_member's_sign": {"agree": 2, "disagree": 0}, "on_each_pair's_order": {"agree": 1, "disagree": 0}, "mean_difference": -8.5, "mean_absolute_difference_as_percent_of_the_mean_size": 1.2, "mean_absolute_difference_in_changes_between_members_as_percent_of_their_mean_size": 31.0}}}]}